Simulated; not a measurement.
{"formula": "C16H14N6O", "space_group": "P-1", "property": "refractive index and optical absorption", "method": {"name": "r²SCAN+rVV10 by independent particles, moved to HSE06's gap, without excitons, local fields, phonons or spin–orbit coupling", "program": "dft", "known_error": "In our tests on three crystals of molecules or rare-gas atoms the refractive index was 6 to 9% too high, partly because their relaxed cells are denser than the measured ones."}, "notes": ["Local fields, which are strong in a molecule or a molecular ion, would lower the index most along its bonds, and can halve the birefringence, though they hardly changed a carbonate's.", "The onsets rest on HSE06's gap, which is too narrow in such crystals, and leave out excitons, which lower a real edge and so take back much of that error, or reverse it. In our two tests, that gap lay 0.3 and 0.4 eV above the measured edge of absorption.", "The remaining notes are on the crystal's structure and ground state.", "In a crystal of molecules, the gap in r²SCAN+rVV10 was typically 35 to 45% narrower than by G₀W₀ in our tests."], "structure": {"cell": {"a": 8.434, "b": 8.546, "c": 10.611, "alpha": 97.58, "beta": 91.41, "gamma": 109.47}, "sites": [["C", "2i", 0.0095, 0.4427, 0.2256], ["C", "2i", 0.0362, 0.6974, 0.7136], ["C", "2i", 0.0364, 0.1764, 0.9196], ["C", "2i", 0.0422, 0.3087, 0.4056], ["C", "2i", 0.1376, 0.5898, 0.2795], ["C", "2i", 0.174, 0.4538, 0.4582], ["C", "2i", 0.176, 0.7413, 0.2104], ["C", "2i", 0.1851, 0.1507, 0.8912], ["C", "2i", 0.2104, 0.1873, 0.7665], ["C", "2i", 0.2208, 0.5929, 0.395], ["C", "2i", 0.2663, 0.0412, 0.3254], ["C", "2i", 0.298, 0.579, 0.0452], ["C", "2i", 0.3862, 0.6211, 0.9405], ["C", "2i", 0.3903, 0.7852, 0.9316], ["C", "2i", 0.4189, 0.1527, 0.3795], ["C", "2i", 0.4687, 0.9375, 0.635], ["H", "2i", 0.0341, 0.8376, -0.003], ["H", "2i", 0.0294, 0.1998, 0.5556], ["H", "2i", 0.0581, 0.5609, 0.8637], ["H", "2i", 0.1367, 0.8109, 0.7551], ["H", "2i", 0.1439, 0.0537, 0.3166], ["H", "2i", 0.2345, 0.4594, 0.5509], ["H", "2i", 0.264, 0.111, 0.9523], ["H", "2i", 0.2653, 0.4675, 0.0896], ["H", "2i", 0.3134, 0.183, 0.7092], ["H", "2i", 0.3216, 0.7052, 0.4366], ["H", "2i", 0.3364, 0.8983, 0.6041], ["H", "2i", 0.439, 0.5432, 0.8794], ["H", "2i", 0.4431, 0.2804, 0.4234], ["H", "2i", 0.4498, 0.866, 0.8637], ["O", "2i", 0.0152, 0.8271, 0.5353], ["N", "2i", 0.0181, 0.7723, 0.184], ["N", "2i", 0.0871, 0.233, 0.7209], ["N", "2i", 0.2508, 0.7124, 0.0907], ["N", "2i", 0.2932, 0.8956, 0.2838], ["N", "2i", 0.3097, 0.8412, 0.023], ["N", "2i", 0.4551, 0.907, 0.3056]], "relaxed_in": "r²SCAN+rVV10", "starting_structure": "a measured one from the Crystallography Open Database"}, "values": {"refractive_index_at_long_wavelengths": 1.74, "electronic_permittivity": 3.04, "refractive_index_at_589_nm": 1.78, "refractive_index_at_589_nm_by_polarisation": {"at 45° from a": 1.73, "another way at 45° from a": 1.76, "at 34° from b": 1.85}, "birefringence_at_long_wavelengths": 0.101, "birefringence_at_589_nm": 0.118, "abbe_number": 28, "onset_of_direct_absorption_at_1_per_μm_eV": 4.87, "onset_above_band_gap_eV": 0.06, "onset_of_direct_absorption_at_10_per_μm_eV": 5.0, "direct_absorption_at_589_nm_per_μm": 0, "efficiency_of_an_ideal_solar_cell_0.5_μm_thick_by_direct_absorption_percent": 0.0}, "ground_state": {"method": "r²SCAN+rVV10", "program": "dft", "energy_above_hull_meV_per_atom": 283, "magnetic_order": "none"}, "notes_on_the_results": {"notes": ["Every transition is moved up by 0.87 eV, which makes the least direct gap 4.85 eV, as in HSE06. The band gap in HSE06 is 4.81 eV, and without phonons nothing is absorbed between the two.", "The transition across r²SCAN+rVV10's least direct gap, at Γ, is forbidden or nearly so: its Kane energy 2|p|²/m is under 0.01 eV. The first transition at that point whose mean Kane energy is 1 eV or more lies 0.54 eV higher.", "Some polarisation reaches 1 per μm at 4.85 eV, and at 5.22 eV all of them do, a spread of 0.36 eV. The first polarisation lies at 55° from c and the last at 32° from a, 72° apart.", "Up to 12 eV, the mean ε₂, smoothed by 0.1 eV, has peaks of 2.3 at 5.6 eV, 5.1 at 6.3 eV and 2.4 at 8.0 eV."]}, "run_times": {"this_property": ["HSE06 single point with band energies (74 atoms, 8 k-points, bands at 5 k-points): 63 s on 32 vCPUs (Intel Xeon).", "r²SCAN+rVV10 single point with independent-particle optics (74 atoms, 24 k-points, 12-point k-mesh for the optics, 289 bands, k·p interpolation between the k-points): 47 s on 16 vCPUs (AMD EPYC).", "r²SCAN+rVV10 single point with independent-particle optics (74 atoms, 24 k-points, 1 k-point for the optics, 110 empty bands): 28 s on 16 vCPUs (AMD EPYC).", "Together these used 54 vCPU-minutes."]}}